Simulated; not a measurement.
{"formula": "V2OF7", "space_group": "Pc", "property": "orbital make-up of the electronic states", "method": {"name": "r²SCAN+U+rVV10 (U = 1 eV on V), with Löwdin's projections of the states", "program": "our DFT code", "known_error": "In our tests on eleven compounds of Cr to Ni, VASP's U, which acts on other orbitals than our DFT code's, gave the d states 1 to 9 points more of the valence edge, in one made the lowest empty state another band's, and moved the d states' centre up by up to 0.4 eV and the anion's p down by up to 0.6 in the five where those were compared, while another choice of orbitals often changes a share by 10 to 60% of itself."}, "notes": ["Our DFT code projects the states on free atoms' orbitals, made orthogonal by Löwdin's method, and our own script averages over energy, so counts and shares are approximate.", "A shell's centre is the mean energy of the middle 80% of its filled states, over all its element's atoms, and its marks are the means around their 10% and 90% points. Its count includes its share of the bonds, so a formally empty shell has one too.", "What a shell has below the lowest energy that is counted, as in the 2s bands of N, O and F, is left out, so its count can be short.", "Energies are from the valence-band top, and states are counted down to −12 eV. A shell may have gaps between its marks, so its centre is a mean and needn't be a level. Weight in a distant band can pull a mark far out, and the centre too.", "The U lowers the filled states of the shell that it acts on and raises the empty ones, so these figures depend on its size.", "The shares of the highest filled and the lowest empty state are means over any states that are degenerate with them. Those within 0.3 eV can differ, since a flatter band nearby can outweigh that state.", "The rest of the states lies in shells that aren't named, such as most elements' outer s, or in no orbital, as between the atoms. Most metals' empty p shells aren't projected on, so their neighbours' counts and shares take in part of that weight.", "The remaining notes are on the crystal's structure and ground state.", "In our tests on five chlorides and bromides, the gap in r²SCAN with a U was up to 1.5 eV too narrow. We have tested no fluoride, whose gap may be several eV too narrow.", "r²SCAN+U+rVV10 can choose the wrong magnetic order, or give one to a crystal that really has none.", "A U can give moments to a compound with one d electron that really has none, as it does the metal SrVO₃, and VO₂, whose ions really pair."], "caution": "The crystal's structure or ground state is in some doubt; see the notes after the results.", "values": {"filled_shells": {"V 3d": {"electrons_per_atom": 2.7, "centre_eV": -4.77, "lower_mark_eV": -6.4, "upper_mark_eV": -0.8}, "O 2p": {"electrons_per_atom": 4.5, "centre_eV": -3.68, "lower_mark_eV": -5.9, "upper_mark_eV": -2.2}, "F 2p": {"electrons_per_atom": 5.5, "centre_eV": -4.2, "lower_mark_eV": -6.1, "upper_mark_eV": -2.7}}, "shares_within_0.3_eV_of_the_valence_band_top_percent": {"V 3d": 71, "F 2p": 26, "O 2p": 1, "the rest": 2}, "shares_within_0.3_eV_of_the_conduction_band_bottom_percent": {"V 3d": 78, "F 2p": 19, "O 2p": 1, "the rest": 2}, "shares_of_the_highest_filled_state_percent": {"V 3d": 69, "F 2p": 27, "O 2p": 1, "the rest": 2}, "shares_of_the_lowest_empty_state_percent": {"V 3d": 81, "F 2p": 17, "O 2p": 1, "the rest": 2}, "other_spins_edge_below_the_valence_band_top_eV": 2.14, "other_spins_edge_above_the_conduction_band_bottom_eV": 0.19, "top_and_bottom_have_opposite_spins": false}, "structure": {"cell": {"a": 5.314, "b": 4.867, "c": 9.236, "beta": 105.73}, "sites": [["V", "2a", 0, 0.0574, 0], ["V", "2a", 0.3725, 0.5691, 0.2429], ["O", "2a", 0.2529, 0.086, 0.6118], ["F", "2a", -0.2243, -0.0207, 0.0968], ["F", "2a", 0.1577, 0.2484, 0.8625], ["F", "2a", 0.0589, 0.5898, 0.6032], ["F", "2a", 0.3893, 0.286, 0.3561], ["F", "2a", 0.5411, 0.4768, 1.117], ["F", "2a", 0.6638, 0.2646, 0.8633], ["F", "2a", 0.9055, 0.1966, 0.3666]], "relaxed_in": "r²SCAN+U+rVV10 (U = 1 eV on V)", "starting_structure": "a calculated one from the Alexandria database"}, "ground_state": {"method": "r²SCAN+U+rVV10", "program": "our DFT code", "energy_above_hull_meV_per_atom": 26, "magnetic_order": "ferromagnetic", "kind_of_order_is_decided_in_this_method": false}, "notes_on_the_results": {"notes": ["The remaining notes are on the crystal's structure and ground state.", "The crystal's relaxation moved far from the starting structure.", "The crystal's strongest bonds, judged by their lengths, formed chains before its relaxation, and now form a three-dimensional network.", "The magnetic order is undecided, since the lowest states are too close to rank with confidence.", "The gap depends on the order: in r²SCAN+U+rVV10 and on the same k-points, another state, with opposed spins and no net moment, has a gap that is 0.07 eV wider.", "The electrons with a U may settle in several states, and this is the lowest that a search found in this cell."]}, "run_times": {"this_property": ["Our DFT code, r²SCAN+U+rVV10 single point with density of states (20 atoms, 75 k-points, 924-point k-mesh for the density of states, spin-polarised): 4.1 min on 16 vCPUs (Intel Xeon)."]}}